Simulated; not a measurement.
{"formula": "Pb2ZrTiO6", "space_group": "Cm", "property": "surface energy and band edges", "of": {"face": "(1 0 0)", "terminations": ["3 O (out of 4 O), with 2 Pb at 0.94 Å beneath it as cut", "O (out of 4 O), with 2 O at 1.40 Å beneath it as cut"]}, "method": {"name": "r²SCAN on a slab", "program": "dft"}, "notes": ["Those differ slightly, which adds to the error of any difference between the runs, and can by itself fail a check.", "The cut shares one plane's atoms unevenly between the two sides, and a face that ends in a whole plane can have very different values.", "The cut breaks 6.5 Pb–O (2.38 to 2.53 Å), 4.3 Ti–O (2.37 Å) and 4.3 Zr–O (2.01 to 2.17 Å) bonds per nm², besides 2.2 Pb–O (2.82 Å) contacts, for the two new faces together.", "The slab's two sides differ, so its energy and stress are their means, and any pair of numbers is in the order of the terminations.", "The slab is bare and stoichiometric. A learned potential (PET-OMat) chose its cut.", "The values leave out spin–orbit coupling.", "The remaining notes are on the crystal's structure and ground state.", "In a wide-gap oxide of Ti, V, Nb, Ta, Mo or W, the gap in r²SCAN is typically 0 to 15% below the measured edge of absorption, by our tests.", "With spin–orbit coupling a gap in r²SCAN is usually too narrow, so it needn't be nearer the real one than the gap without."], "caution": "Some of these results are doubtful; see the notes after them.", "structure": {"cell": {"a": 5.962, "b": 5.804, "c": 7.983, "beta": 90.44}, "sites": [["Pb", "2a", 0, 0, 0], ["Pb", "2a", 0.001, 0, 0.5207], ["Zr", "2a", 0.4454, 0, 0.2727], ["Ti", "2a", 0.4693, 0, 0.7731], ["O", "2a", 0.3984, 0, 0.0136], ["O", "2a", 0.4001, 0, 0.5399], ["O", "4b", 0.1559, 0.2506, 0.7797], ["O", "4b", 0.1641, 0.2363, 0.2844]], "relaxed_in": "r²SCAN", "starting_structure": "a calculated one from the Materials Project", "slab": {"atoms": 60, "thickness_A": 17.9, "surface_cell": {"a": 5.8, "b": 7.98, "gamma": 90.0}}}, "values": {"mean_surface_energy_J_per_m2": null, "ionisation_energy_eV": null, "electron_affinity_eV": null}, "ground_state": {"method": "r²SCAN", "program": "dft", "energy_above_hull_meV_per_atom": 29, "magnetic_order": "none"}, "notes_on_the_results": {"notes": ["As cut, the slab has an electric field inside, from a polar cut or from charge that passes between its sides, and it wasn't relaxed. Another termination of this face needn't have one. Such a field tilts a slab's levels, and makes its energy depend on its thickness. So its figures are unreliable, and none is given as a value.", "The remaining notes are on the crystal's structure and ground state.", "The crystal's relaxation began in space group P1 with 10 atoms in the primitive cell, and ended within 0.03 Å of the higher symmetry of space group Cm.", "Another structure of this formula, one from the Materials Project in space group P4mm, lies 8 meV per atom below the crystal."], "on_the_method": {"known_error": "None applies, since it gives no value."}}, "run_times": {"this_property": ["The learned potential PET-OMat, first guess at the structure, which DFT may not use (10 atoms): 11 s on 4 vCPUs (AMD EPYC).", "The learned potential PET-OMat, screening and relaxations of candidate slabs, 6 runs (at most 128 atoms): from 50 s (1 face) to 5.4 min (12 faces) on 16 vCPUs, summing to 13 min.", "r²SCAN single point, 2 runs (30 atoms, cell with vacuum): 38 s (25 k-points) and 2.8 min (169 k-points) on 16 vCPUs (AMD EPYC).", "r²SCAN single point, 5 runs: from 16 s (10 atoms, 108 k-points) to 31 s (20 atoms, 54 k-points) on 4 vCPUs (AMD EPYC), summing to 1.8 min.", "r²SCAN single point, 29 runs: from 9 s (20 atoms, 63 k-points) to 8.4 min (100 atoms, 49 k-points, cell with vacuum) on 16 vCPUs, summing to 48 min.", "r²SCAN relaxation in a fixed cell, 4 runs (9 k-points, cell with vacuum): from 31 s (40 atoms, 8 steps) to 82 s (60 atoms, 9 steps) on 16 vCPUs (AMD EPYC), summing to 3.6 min.", "r²SCAN single point with band energies, 2 runs (60 atoms, 12 k-points, bands at 29 k-points, cell with vacuum): 87 to 88 s each on 16 vCPUs (AMD EPYC).", "r²SCAN single point with band energies, 2 runs (10 atoms, bands at 1 k-point): 12 s (50 k-points) and 13 s (60 k-points) on 4 vCPUs (AMD EPYC).", "HSE06 single point with band energies (10 atoms, 50 k-points, bands at 4 k-points): 19 s on 16 vCPUs (AMD EPYC).", "HSE06 single point, 2 runs (40 atoms, 6 k-points, cell with vacuum): 17 to 19 min each on 16 vCPUs (AMD EPYC).", "Together these used 29 vCPU-hours.", "These runs were for 11 cuts of its faces together."]}}